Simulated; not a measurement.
{"material": "amorphous Ta₀.₉Sc₀.₁O₂.₀₆N₀.₂₃ on GaN", "family": "amorphous insulators on GaN and silicon carbide", "design": {"channel": "GaN", "host": "Ta", "guest": "Sc", "share": 0.1, "nitrogen": 0.1}, "what": "one cell of amorphous Ta₀.₉Sc₀.₁O₂.₀₆N₀.₂₃", "formula": "Sc3Ta27N6O63", "method": "Quenched from the melt with the learned potential PET-MAD, which also gave the vibrations, and relaxed with its cell in r²SCAN (our DFT code). The gap with vibrations is from one snapshot, so its difference from the gap at rest is noisy. A gap is at Γ. It passes over one filled level for every 20 anions, and up to as many empty ones that are spread over fewer than ten atoms. The optical permittivity is from r²SCAN in VASP.", "check_against_measurements": {"summary": "Barriers for holes were compared with 18 photoemission values from three groups, mostly of simple oxides on GaN. A change of insulator within one group's values was 0.63 eV off, against 1.03 eV for predicting no change, but among the metal oxides alone it was hardly better than predicting no change. Barriers for electrons failed the same check (1.6 eV off, no better than no change), and oxynitrides, the interface's own dipole and the other properties are unchecked.", "properties": {"barrier for holes": {"bar": "missed, with an error in a change of 0.63 eV, where 0.5 was allowed and predicting no change gives 1.03", "least_change_taken_as_resolved": "0.65 eV"}}, "failed": {"barrier for electrons": "an error in a change of 1.63 eV, against a bar of 0.50 and 1.60 for predicting no change"}}, "known_limit": "Against 12 measured cases on GaN and SiC, ten of this method's conduction edges were within about 0.8 eV, as often high as low. MgO's was about 3 eV too low, and that of an oxide of Al and Ti 1.5 eV too high. So a change in the barrier for electrons between insulators was no better than predicting none.", "caveats": ["By our own rule, a cell is partly crystallised if its cations' strongest Bragg peak is over half a perfect crystal's. Glassy ones have 0.15 to 0.4 of it, and some lie between.", "The hybrid's gaps of these glasses can miss those of real films by about 2 eV either way. Silica's is 9.9 eV against a measured 8.9 (Afanas'ev and Stesmans, 2000), and MgO's barriers on GaN are 2.3 eV for holes and 0.1 for electrons, against a measured 1.2 and 2.8 (Supardan and colleagues, 2019)."], "quench_ps": 14.4, "partly_crystallised": false, "density_g_cm3": 6.944, "optical_permittivity_zz": 4.116, "gap_ev": {"r2scan": 3.539, "hse06": 4.455, "dielectric_dependent_pbe0": 5.158, "dielectric_dependent_pbe0_with_vibrations": 4.707}, "cations": {"Sc": {"anions_around": 4.667, "median_bond_angstrom": 2.018}, "Ta": {"anions_around": 5.63, "median_bond_angstrom": 1.964}}, "largest_force_left_ev_angstrom": 0.017, "structure_from_learned_potential": {"lattice_angstrom": [[11.446, 0.0, 0.0], [0.0, 11.446, 0.0], [0.0, 0.0, 11.446]], "sites_fractional": [["Sc", 0.1672, 0.8426, 0.999], ["Ta", 0.9037, 0.8903, 0.3245], ["Sc", 0.2983, 0.1985, 0.0694], ["Ta", 0.7292, 0.2476, 0.0401], ["Ta", 0.1892, 0.7642, 0.2808], ["O", 0.6535, 0.0983, 0.0721], ["O", 0.0971, 0.9953, 0.6376], ["Ta", 0.9119, 0.0239, 0.079], ["O", 0.0461, 0.2628, 0.7229], ["O", 0.9946, 0.6921, 0.6067], ["O", 0.9741, 0.0492, 0.249], ["O", 0.2976, 0.488, 0.0035], ["O", 0.4438, 0.3033, 0.4805], ["Ta", 0.0802, 0.1774, 0.3028], ["O", 0.5938, 0.3539, 0.0308], ["O", 0.0404, 0.8069, 0.2361], ["O", 0.8142, 0.9623, 0.9497], ["O", 0.4038, 0.4721, 0.3278], ["O", 0.823, 0.7451, 0.3326], ["O", 0.9723, 0.8335, 0.7985], ["O", 0.2081, 0.6134, 0.714], ["O", 0.7403, 0.5513, 0.1856], ["Ta", 0.8905, 0.4199, 0.189], ["O", 0.6858, 0.1986, 0.4913], ["Ta", 0.1781, 0.3213, 0.7999], ["N", 0.7083, 0.7747, 0.7893], ["Ta", 0.6405, 0.5114, 0.0513], ["Ta", 0.5752, 0.7515, 0.8858], ["O", 0.0931, 0.4475, 0.8744], ["O", 0.3912, 0.689, 0.4988], ["O", 0.2743, 0.8805, 0.3686], ["O", 0.8887, 0.5413, 0.7811], ["O", 0.1634, 0.6802, 0.9455], ["O", 0.1765, 0.1482, 0.1724], ["N", 0.5489, 0.2982, 0.6827], ["Ta", 0.4842, 0.5588, 0.447], ["Ta", 0.2219, 0.9713, 0.5209], ["O", 0.3501, 0.0311, 0.5755], ["O", 0.847, 0.9208, 0.622], ["O", 0.0262, 0.4503, 0.5805], ["Ta", 0.9045, 0.5543, 0.6216], ["O", 0.1564, 0.6579, 0.4129], ["O", 0.26, 0.9201, 0.8787], ["O", 0.5081, 0.875, 0.0029], ["Ta", 0.5898, 0.1662, 0.7689], ["Ta", 0.9991, 0.8624, 0.6338], ["Ta", 0.2381, 0.653, 0.5556], ["O", 0.3923, 0.135, 0.2923], ["Ta", 0.4096, 0.9687, 0.9003], ["O", 0.005, 0.8794, 0.4558], ["O", 0.9837, 0.2385, 0.4403], ["Ta", 0.3618, 0.5121, 0.1528], ["O", 0.2016, 0.8108, 0.5906], ["O", 0.4113, 0.6717, 0.8675], ["O", 0.8965, 0.6735, 0.9689], ["O", 0.2716, 0.2614, 0.6629], ["O", 0.3802, 0.0471, 0.059], ["Ta", 0.3907, 0.3685, 0.6355], ["Ta", 0.8321, 0.8063, 0.8887], ["O", 0.0004, 0.3052, 0.2205], ["N", 0.8051, 0.9247, 0.1761], ["N", 0.5045, 0.5764, 0.1204], ["O", 0.0048, 0.5139, 0.1056], ["O", 0.6412, 0.4499, 0.4057], ["O", 0.4898, 0.8746, 0.7926], ["Ta", 0.9521, 0.2935, 0.5865], ["O", 0.1566, 0.0791, 0.412], ["Ta", 0.7637, 0.0548, 0.5575], ["O", 0.691, 0.7843, 0.0169], ["O", 0.707, 0.2134, 0.8674], ["O", 0.4535, 0.1231, 0.8478], ["O", 0.2072, 0.2955, 0.3613], ["O", 0.8691, 0.1501, 0.6303], ["N", 0.8229, 0.4202, 0.0066], ["O", 0.6248, 0.5866, 0.9085], ["O", 0.7817, 0.6093, 0.5228], ["O", 0.0414, 0.955, 0.021], ["O", 0.3655, 0.3349, 0.1675], ["Ta", 0.6522, 0.9322, 0.1079], ["Ta", 0.2737, 0.59, 0.8679], ["Sc", 0.3786, 0.9703, 0.225], ["O", 0.8866, 0.1776, 0.031], ["O", 0.535, 0.4936, 0.591], ["O", 0.3208, 0.4312, 0.7843], ["O", 0.2622, 0.8504, 0.1479], ["O", 0.2592, 0.6301, 0.2076], ["N", 0.8067, 0.3854, 0.6004], ["O", 0.6384, 0.0456, 0.6675], ["Ta", 0.9465, 0.5166, 0.9475], ["Ta", 0.7498, 0.5995, 0.358], ["O", 0.2164, 0.2239, 0.9177], ["Ta", 0.6553, 0.3518, 0.542], ["O", 0.7646, 0.2999, 0.1931], ["Ta", 0.3621, 0.2867, 0.3358], ["O", 0.7933, 0.9862, 0.4099], ["O", 0.8804, 0.4904, 0.3399], ["O", 0.5472, 0.9225, 0.2284], ["O", 0.5883, 0.6596, 0.3715], ["O", 0.3153, 0.4893, 0.5461]]}, "structure_after_r2scan": {"lattice_angstrom": [[11.123, -0.073, 0.117], [-0.073, 11.356, -0.195], [0.117, -0.195, 11.577]], "sites_fractional": [["Sc", 0.1401, 0.8235, 0.0367], ["Ta", 0.9078, 0.8871, 0.3045], ["Sc", 0.3087, 0.2107, 0.0615], ["Ta", 0.7354, 0.2562, 0.0292], ["Ta", 0.1764, 0.7762, 0.298], ["O", 0.6702, 0.1021, 0.0803], ["O", 0.0863, 0.0026, 0.6166], ["Ta", 0.91, 0.0341, 0.0717], ["O", 0.0304, 0.2533, 0.7335], ["O", 0.0195, 0.6791, 0.5955], ["O", 0.9799, 0.0533, 0.2337], ["O", 0.294, 0.4847, 0.0135], ["O", 0.4514, 0.3164, 0.4775], ["Ta", 0.0859, 0.1819, 0.2998], ["O", 0.5948, 0.3616, 0.0331], ["O", 0.0377, 0.7981, 0.2021], ["O", 0.8028, 0.966, 0.9461], ["O", 0.4017, 0.487, 0.3322], ["O", 0.8247, 0.7471, 0.3382], ["O", 0.9705, 0.8378, 0.7814], ["O", 0.2096, 0.6175, 0.7252], ["O", 0.7424, 0.5511, 0.1942], ["Ta", 0.8931, 0.4238, 0.1913], ["O", 0.6852, 0.1906, 0.4895], ["Ta", 0.1717, 0.3094, 0.7994], ["N", 0.707, 0.7716, 0.7881], ["Ta", 0.6443, 0.52, 0.0507], ["Ta", 0.5706, 0.7462, 0.8872], ["O", 0.0973, 0.4472, 0.8738], ["O", 0.3879, 0.6921, 0.5228], ["O", 0.2928, 0.8808, 0.376], ["O", 0.8982, 0.5542, 0.7826], ["O", 0.1397, 0.6634, 0.9564], ["O", 0.1886, 0.1597, 0.17], ["N", 0.5418, 0.2886, 0.6788], ["Ta", 0.4789, 0.5626, 0.4632], ["Ta", 0.2293, 0.9783, 0.5126], ["O", 0.356, 0.044, 0.574], ["O", 0.8526, 0.9017, 0.5893], ["O", 0.0351, 0.438, 0.5903], ["Ta", 0.9085, 0.5462, 0.625], ["O", 0.165, 0.6535, 0.4123], ["O", 0.2472, 0.8938, 0.9114], ["O", 0.5076, 0.8746, 0.0046], ["Ta", 0.5736, 0.1505, 0.7589], ["Ta", 0.008, 0.855, 0.6245], ["Ta", 0.2236, 0.6522, 0.5657], ["O", 0.4053, 0.1468, 0.2946], ["Ta", 0.3951, 0.9592, 0.9103], ["O", 0.0453, 0.8633, 0.4118], ["O", 0.9832, 0.2285, 0.442], ["Ta", 0.3586, 0.5245, 0.1603], ["O", 0.1988, 0.8197, 0.5927], ["O", 0.4033, 0.6651, 0.8829], ["O", 0.9004, 0.6856, 0.9726], ["O", 0.2613, 0.2601, 0.6571], ["O", 0.3873, 0.0553, 0.0607], ["Ta", 0.3868, 0.3702, 0.6382], ["Ta", 0.8319, 0.8098, 0.8856], ["O", 0.0043, 0.3089, 0.2234], ["N", 0.8118, 0.9161, 0.1646], ["N", 0.5061, 0.5884, 0.123], ["O", 0.0099, 0.52, 0.1089], ["O", 0.6427, 0.45, 0.4127], ["O", 0.4784, 0.8641, 0.7992], ["Ta", 0.9509, 0.284, 0.5895], ["O", 0.1693, 0.0807, 0.3991], ["Ta", 0.7625, 0.0423, 0.5482], ["O", 0.6907, 0.7781, 0.013], ["O", 0.6837, 0.1992, 0.8674], ["O", 0.4325, 0.1098, 0.8382], ["O", 0.2073, 0.3048, 0.3646], ["O", 0.8619, 0.1387, 0.6311], ["N", 0.8271, 0.4259, 0.0011], ["O", 0.6222, 0.5804, 0.9057], ["O", 0.7908, 0.6115, 0.5283], ["O", 0.0344, 0.9579, 0.0053], ["O", 0.3702, 0.3451, 0.1707], ["Ta", 0.6527, 0.9349, 0.1039], ["Ta", 0.2628, 0.5805, 0.8781], ["Sc", 0.3783, 0.9817, 0.2288], ["O", 0.8961, 0.187, 0.0138], ["O", 0.5339, 0.4935, 0.6021], ["O", 0.3194, 0.4263, 0.7884], ["O", 0.2525, 0.8669, 0.1651], ["O", 0.2554, 0.6475, 0.2091], ["N", 0.8068, 0.3823, 0.601], ["O", 0.6314, 0.0291, 0.6568], ["Ta", 0.9579, 0.5296, 0.9531], ["Ta", 0.7503, 0.5991, 0.3663], ["O", 0.2133, 0.2179, 0.9159], ["Ta", 0.6493, 0.3444, 0.5395], ["O", 0.7666, 0.3016, 0.1857], ["Ta", 0.3669, 0.2991, 0.3338], ["O", 0.8086, 0.9925, 0.3957], ["O", 0.8855, 0.4903, 0.3439], ["O", 0.5497, 0.9283, 0.2277], ["O", 0.5891, 0.6634, 0.3897], ["O", 0.3094, 0.4901, 0.5511]]}, "run_times": ["r²SCAN and HSE06 on the channel's crystal in our DFT code (4 atoms): 11 s on 16 vCPUs (Intel Xeon).", "melt, quench and vibrations of the glass with PET-MAD, 6 runs (99 atoms): 1,465 to 2,096 s each on 4 vCPUs (AMD EPYC, Intel Xeon).", "r²SCAN relaxation of the glass in our DFT code, 6 runs (99 atoms): 204 to 441 s each on 16 vCPUs (AMD EPYC, Intel Xeon).", "levels of the glass in our DFT code, once with HSE06 and twice with dielectric-dependent PBE0, 6 runs (99 atoms): 204 to 468 s each on 16 vCPUs (AMD EPYC, Intel Xeon).", "melt and quench of the insulator on the channel with PET-MAD, 10 runs (282 atoms): 781 to 1,865 s each on 16 vCPUs (AMD EPYC, Intel Xeon).", "r²SCAN relaxation of the stack in our DFT code, 10 runs (372 atoms): 482 to 1,042 s each on 16 vCPUs (AMD EPYC, Intel Xeon)."]}